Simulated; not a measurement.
{"molecule": "AlMe2(StBu)", "what": "The cross section and rate for the ionisation of (tert-butanethiolato)dimethylaluminium by electrons, with its polarisability, in the gas", "formula": "C6H15AlS", "ligands": {"Me": "methyl", "StBu": "tert-butanethiolato"}, "about": "Each species is calculated as one molecule in vacuum, in its lowest form found. Molecules are chosen to fill series, and some have never been made.", "series": ["The ions of MMe2(StBu), in the gas", "The ions of AlMe2X, in the gas"], "method": {"structure": "The lowest form found of the neutral, a singlet, from starts that the learned potential OrbMol-v2 proposed. It was relaxed in ωB97X-D3(BJ), in PySCF.", "cross_section": "The binary-encounter-Bethe (BEB) model of Kim and Rudd (Phys. Rev. A 50, 3954), a formula with no fitted constant, on the binding and kinetic energies of Hartree–Fock orbitals from PySCF 2.15.1. Those are in def2-TZVP. The level with the largest share (96%) of the orbital that ωB97X-D3(BJ)'s ion lacks is moved to ωB97M-V's vertical ionisation energy, as is any that lies above that, and the others keep Hartree–Fock's energies, which are often too deep. The rates depend strongly on those levels, so they're rougher than the peak. It's the total over all the ions that a collision gives, but leaves out excitation followed by autoionisation. Orbitals of like energies are listed together. Atoms beyond Ne have that basis uncontracted, and SBKJC core potentials, after Huo and Kim (Chem. Phys. Lett. 319, 576). Ionisation from those cores is left out.", "on_G₀W₀'s_levels": "The same sum, on ωB97X-D3(BJ)'s orbitals in that basis, with their binding energies from PySCF's G₀W₀ (density-fitted, by analytic continuation), and with no level moved. Each estimates a band of the photoelectron spectrum, without spin–orbit coupling, though beyond about 20 eV a real band often breaks up into satellites. Levels that DFT puts deeper than 40 eV only keep DFT's energies, and are marked so. A level's make-up is Löwdin's, in the free atoms' orbitals.", "dipole_and_polarisability": "ωB97M-V without its VV10 term, in PySCF, with all electrons in x2c-TZVPPall and diffuse functions. The polarisability is the electronic part alone, from the dipole in small static fields."}, "checks_against_measurements": ["On 13 measured peak cross sections of main-group molecules (etchants, CO2 and halides of Si, Ga, Ge and Sn), BEB on Hartree–Fock's levels is off by a mean of 1.54 Å² (20.6%), and it misses the limits that were set beforehand (20% in values, 50% in their differences, and 85% of those with the right sign). Its mean signed error is -9.8%, and its largest is 3.71 Å². Its differences between related molecules are 38% off, and 10 of the 11 that are clearly not zero have the right sign. On those 13, BEB on G₀W₀'s levels is off by 22.7%, and misses the limits too. On 7 more (alcohols, oxides of nitrogen and C2H2), which are too few to judge, the two are off by 12.5% and 20.6%, or 16.1% and 19.5% with a rough value for SiMe4.", "The rates, and the cross sections away from the peak, aren't checked.", "On 240 measured photoelectron bands up to 20 eV, of 50 small closed-shell molecules with no metal (matched in order), G₀W₀ is off by a mean of 0.24 eV (1.6%) and at most 1.0 eV, which passes the limit of 3% that was set beforehand. On 58 measured first bands of closed shells, many with heavy atoms, G₀W₀ is off by a mean of 0.15 eV (1.3%) and at most 0.5 eV, which passes the limit of 3% that was set beforehand. Radicals' aren't checked.", "On 16 measured polarisabilities (of hydrides, halides, three metallocenes and OsO4), ωB97M-V is off by a mean of 0.31 Å³ (3.6%), which passes the limit of 6% that was set beforehand, as do its trends. It had no case like this one, so this counts as unchecked."], "vertical_ionisation_energy_eV": {"ωB97M-V": 8.79, "PBE0-D3(BJ)": 8.65, "r²SCAN-D4": 8.62, "B2GP-PLYP-D3(BJ)": 8.75, "CCSD(T)": 8.88}, "Hartree–Fock_orbitals_[binding_eV,kinetic_eV,electrons]": [[9.5, 19.6, 2, "moved to the ionisation energy"], [10.3, 23.0, 2], [10.8, 27.5, 2], [11.8, 27.2, 2], [13.0, 33.1, 4], [13.8, 21.5, 2], [14.1, 28.5, 2], [14.5, 25.3, 6], [14.9, 25.1, 6], [16.5, 25.6, 4], [16.8, 22.7, 2], [19.9, 32.6, 2], [24.7, 26.7, 4], [25.2, 28.1, 2], [25.5, 34.5, 4], [30.2, 32.0, 2], [305.3, 435.9, 12]], "BEB_cross_section_Å²": {"10 eV": 0.29, "12 eV": 1.18, "15 eV": 3.34, "20 eV": 8.79, "30 eV": 16.3, "50 eV": 22.2, "70 eV": 23.2, "100 eV": 22.2, "200 eV": 17.2, "500 eV": 9.84, "1000 eV": 5.91}, "its_peak": {"eV": 70, "Å²": 23.2}, "BEB_rate_coefficient_for_Maxwellian_electrons_m³_per_s": {"kT = 2 eV": {"value": 6.5e-16, "with_the_methods'_highest_and_lowest_ionisation_energies": [6.3e-16, 7e-16]}, "kT = 3 eV": {"value": 5e-15, "with_the_methods'_highest_and_lowest_ionisation_energies": [4.9e-15, 5.2e-15]}, "kT = 5 eV": {"value": 3.2e-14, "with_the_methods'_highest_and_lowest_ionisation_energies": [3.2e-14, 3.3e-14]}, "kT = 10 eV": {"value": 1.6e-13, "with_the_methods'_highest_and_lowest_ionisation_energies": [1.6e-13, 1.7e-13]}}, "on_G₀W₀'s_levels": {"G₀W₀_levels_[binding_eV,kinetic_eV,electrons,make-up]": [[9.0, 20.1, 2, "85% S 3p"], [9.7, 23.9, 2, "64% S 3p, 23% C 2p"], [10.2, 28.1, 2, "71% C 2p"], [11.2, 27.8, 2, "45% C 2p, 31% S 3p"], [12.2, 33.7, 4, "70% C 2p, 25% H 1s"], [12.9, 22.4, 2, "56% C 2p"], [13.2, 29.2, 2, "57% C 2p, 41% H 1s"], [13.7, 25.9, 6, "59% C 2p, 38% H 1s"], [14.1, 25.1, 6, "58% C 2p, 34% H 1s"], [15.3, 26.0, 4, "66% C 2p, 26% H 1s"], [15.6, 23.0, 2, "55% C 2p, 22% H 1s"], [17.8, 33.4, 2, "33% C 2p, 25% C 2s"], [21.6, 23.2, 2, "31% S 3s, 27% C 2s"], [21.6, 28.4, 2, "38% C 2s, 28% H 1s"], [21.7, 32.4, 2, "49% C 2s, 36% H 1s"], [22.5, 35.0, 4, "48% C 2s, 33% H 1s"], [25.8, 32.2, 2, "60% C 2s"], [279.4, 435.5, 12, "99% C 1s", "DFT's"]], "BEB_cross_section_Å²": {"10 eV": 0.261, "12 eV": 1.38, "15 eV": 4.32, "20 eV": 10.5, "30 eV": 18.9, "50 eV": 25.0, "70 eV": 25.8, "100 eV": 24.5, "200 eV": 18.8, "500 eV": 10.7, "1000 eV": 6.41}, "its_peak": {"eV": 67, "Å²": 25.8}, "BEB_rate_coefficient_for_Maxwellian_electrons_m³_per_s": {"kT = 2 eV": 7.8e-16, "kT = 3 eV": 6e-15, "kT = 5 eV": 3.8e-14, "kT = 10 eV": 1.9e-13}, "agreement": "Its first level, at 9.01 eV, is 2% above ωB97M-V's vertical ionisation energy. Its peak is 11% above that on Hartree–Fock's levels, and its rate at kT = 3 eV is 20% above theirs."}, "in_ωB97M-V": {"dipole_moment_D": 1.67, "mean_polarisability_Å³": 18.7}, "atoms_in_ωB97X-D3(BJ)_Å": "Al 0.000 0.000 0.000; C 0.250 -0.478 -1.877; H 1.218 -0.182 -2.309; H -0.536 -0.003 -2.491; H 0.137 -1.567 -2.007; C -1.107 -1.092 1.173; H -0.668 -2.097 1.301; H -2.113 -1.243 0.742; H -1.231 -0.650 2.174; C 1.055 3.093 -1.432; C 1.872 2.696 -0.199; C 2.321 3.955 0.553; C 3.096 1.867 -0.598; S 0.828 1.752 0.993; H 1.666 3.721 -2.103; H 0.730 2.210 -2.002; H 0.162 3.666 -1.141; H 1.454 4.559 0.861; H 2.963 4.572 -0.097; H 2.893 3.691 1.456; H 3.753 2.455 -1.261; H 2.804 0.952 -1.135; H 3.674 1.572 0.291", "run_times": ["ωB97X-D3(BJ) relaxations of a neutral species, with its vibrations, and its single points in four functionals and with spin–orbit coupling, and its ions at that structure, its Hartree–Fock orbitals and its dipole in small fields, in PySCF (23 atoms): 1,079 s on 8 vCPUs (Intel Xeon).", "ωB97X-D3(BJ) single points of a neutral and its cation, with the neutral's Hartree–Fock orbitals and G0W0 levels, in PySCF (23 atoms): 191 s on 8 vCPUs (Intel Xeon)."]}